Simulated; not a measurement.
{"formula": "Ni4Cu5", "space_group": "I4/mmm", "property": "plasma frequency and Fermi velocity", "method": {"name": "r²SCAN", "program": "The DFT code and BoltzTraP2 26.3.1", "known_error": "In our tests on 28 metals, its plasma frequencies missed the measured ones by 13% in the median and were mostly too high, most of all in the magnets Fe and FeSn, at 1.7 and 2.6 times the measured."}, "notes": ["BoltzTraP2 interpolated the bands from 3400 irreducible k-points. The sums over the Fermi surface are at 300 K, without spin–orbit coupling, averaged over magnetic domains. The plasma frequency is Drude's, unscreened. All electrons are taken to have one mean free path λ, which isn't calculated. Correlations that make electrons heavier are left out.", "These are the figures of the magnetic order that is given, and can change much with that order."], "caution": "The crystal's structure or ground state is in some doubt; see the notes after the results.", "structure": {"cell": {"a": 7.461, "c": 3.551}, "sites": [["Ni", "8i", 0.3397, 0, 0], ["Cu", "2a", 0, 0, 0], ["Cu", "8h", 0.3325, 0.3325, 0]], "relaxed_in": "r²SCAN", "starting_structure": "a calculated one from the Alexandria database"}, "values": {"plasma_frequency_eV": 3.57, "rms_fermi_velocity_1e5_m_per_s": 3.13, "resistivity_times_mean_free_path_1e-16_ohm_m2": 13.9, "lowest_plasma_frequency_eV": 3.35, "highest_plasma_frequency_eV": 3.99, "resistivity_times_mean_free_path_along_best_axis_1e-16_ohm_m2": 11.5, "resistivity_times_mean_free_path_along_worst_axis_1e-16_ohm_m2": 15.5}, "ground_state": {"method": "r²SCAN", "program": "dft", "energy_above_hull_meV_per_atom": 44, "magnetic_order": "antiferromagnetic"}, "notes_on_the_results": {"notes": ["The plasma frequency is 3.35 eV in the ab plane and 3.99 along c, with a root mean square of 3.57. On their own k-mesh, these sums have 0.55 states per eV and atom at the Fermi level.", "The resistivity times λ is 15.5 × 10⁻¹⁶ Ω m² in the ab plane and 11.5 along c, with a harmonic mean of 13.9.", "The remaining notes are on the crystal's structure and ground state.", "DFT often gives a metal weak moments that the real one lacks, so this one's may not be real.", "In its magnetic order, a distortion strains the crystal by up to 0.3%, which is averaged out in the structure that is given."]}, "run_times": {"this_property": ["r²SCAN single point with band energies, 34 runs (18 atoms, 648 k-points, spin-polarised): from 62 s (bands at 96 k-points) to 2.6 min (bands at 227 k-points) on 16 vCPUs, summing to 49 min.", "BoltzTraP2, band interpolation and Boltzmann transport, 4 runs (18 atoms, 24 bands): from 18 s (96 irreducible k-points) to 34 s (1,260 irreducible k-points) on 4 vCPUs (AMD EPYC), summing to 91 s.", "BoltzTraP2, band interpolation and Boltzmann transport (18 atoms, 24 bands, 3,400 irreducible k-points): 50 s on 32 vCPUs (AMD EPYC).", "Together these used 14 vCPU-hours."]}}